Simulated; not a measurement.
{"property": "capture of carriers at a defect's level", "host": "monoclinic HfO₂", "formula": "HfO2", "space_group": "P2_1/c", "defect": "Ni on a site of Hf", "symbol": "Ni_Hf", "level": "(+2/+1)", "series": ["Capture at the levels of Ni_Hf in monoclinic HfO₂", "Capture at the (+2/+1) level of Ni_Hf in monoclinic HfO₂, alone and with a neighbouring defect", "Capture at the (+2/+1) level of defects on a site of Hf in monoclinic HfO₂", "Capture at the (+2/+1) level of Ni on a cation's site, in several hosts"], "method": "Every value is calculated by DFT, and not measured, in our plane-wave PAW DFT code. Each is under its method's name: the screened hybrid HSE06; DD-r²SCAN, which is r²SCAN with a share of 1/ε∞ = 0.22 of unscreened exact exchange; the middle-range hybrid HISS; or plain r²SCAN, whose gap is too narrow. The cell has 144 sites, on r²SCAN's lattice, with one mean-value k-point and smooth cutoffs centred on 510 eV (HSE06 and HISS) and 540 eV (DD-r²SCAN and r²SCAN). Each charge's start came from a search of many sites, shapes and spins in r²SCAN and HSE06. HSE06 relaxed those starts. To find two states that a downhill path joins, one charge's structure is then given the other charge and relaxed. Each method relaxed both states at those spins, and followed each along the line through the minima, with closed shells kept unpolarised. Lower electronic states were searched for at both minima's structures, and not at the other points. The points take a looser SCF tolerance than the default, which moved a test's energy by under 0.2 meV. Where the carrier leaves its orbital on the defect, the difference of the two curves is extended as a straight line. Levels have Kumagai and Oba's correction (Phys. Rev. B 89, 195205), and count from that method's own band edges. The ions beyond the cell are added, as a second vibration that a point charge displaces, to the relaxation energies, Huang–Rhys factors, light, barriers and cross-sections. Cross-sections follow Alkauskas, Yan and Van de Walle (Phys. Rev. B 90, 075202), on each method's anharmonic curves. All take HSE06's electron–phonon coupling with the bands within 26 meV of the edge, uncorrected for the cell's charge, and a point charge's Sommerfeld factor at HSE06's harmonic mean mass. That analysis is by our own code. There is no spin–orbit coupling, dispersion term, vibrational entropy or narrowing of the gap by vibrations.", "lab_check": {"result": "This kind missed most of the marks that were set before it was compared with measurements. Only its levels passed. The figures are HSE06's, mostly for Si, Ge and GaN, and no gate oxide or silicon nitride was checked.", "levels": "Passed in HSE06 and DD-r²SCAN, and missed in the other two. 55 of 57 were found, and missed by 0.13 eV on average (10% of the gap), and by up to 0.67. DD-r²SCAN's missed by 0.13, HISS's by 0.18 and r²SCAN's by 0.28. Differences within a host missed by 0.14 eV, which is 90% of their mean size, though those over 0.2 eV had the right sign in 93% of pairs. The only three in oxides (Ga₂O₃ and ZnO) were all about 0.4 eV too shallow (34 to 71% of their depth). HSE06's gaps of GaN and AlN are 8% too narrow, and the other hybrids' 5 to 16% too wide. Oxides' gaps may be further off.", "relaxation_energies": "Missed. 20 were too large by 0.17 eV on average (53% of the measured mean), as an offset and not a factor, and the other hybrids' were larger still. In GaN about 0.07 eV of that comes from how the measured ones are defined. Changes within a host were good to 28%, and those over 0.1 eV had the right sign in 96% of pairs. Ten phonon energies were 37% too low, largely as they leave out the ions beyond the cell.", "light": "Missed. All 16 energies were too low, by 0.45 eV on average (17%; DD-r²SCAN's missed by 12% and HISS's by 11%) and by up to 1.3 in ZnO, though changes over 0.2 eV within a host all had the right sign. Ten widths in GaN were within 11% on average, but their order was unreliable.", "cross_sections": "Missed badly. 30 of 44 got a value. The 16 that release under three times their relaxation energy were off by a median factor of 10, and by up to 10⁵. The other 14 were off by a median factor of about 6,000, and by up to 10¹⁰ or more, nearly all too low, as were all 7 at attractive centres.", "barriers": "Missed. The cross-sections' own had a value for only 11, which missed by 0.02 eV on average, or as much as their size. Of the 16 classical barriers on the curves, 8 were under 0.1 eV, and the rest were 0.12 to 2.3 eV. So a high barrier or a small cross-section here doesn't show that the real capture is slow."}, "known_error": "A random sample, of 69 levels of 25 defects, was repeated in HSE06 in a cell about twice as large, at one k-point. In gaps over 2 eV the levels moved by 0.3% of the gap on average, the relaxation energies by 1.5% of their mean and the barriers by 5% of theirs. In narrower gaps those were 1.3%, 7% and 27%, the last mostly in a few cases. Cross-sections typically moved under twofold, but at worst by over 10⁵ (in Ge). By the later, fuller set of those repeats, about one in nine distances between the minima, and one in seven Huang–Rhys factors, moved by 10% or more. Searching 26 crossings in all coordinates changed their barriers by about 20% of their mean, and lowered 5 by over 0.1 eV. In a small cell, VASP's HSE06 repeated 172 sums of the two relaxation energies to 0.3% of their mean in the wider gaps, and to 0.5% in the narrower. In one more it ended in another electronic state, and was 55% higher. A barrier that rests on an extended curve is rough. Searching 47 defects again, with three times the random moves, found a state that was over 0.1 eV lower at 5 of their 154 stable charges (3%), all in oxides.", "definitions": "Q is the mass-weighted distance along the straight line from the higher charge's minimum (x = 0) to the lower's (x = 1). A charge's relaxation energy is its energy at the other's structure above its own minimum. Its phonon energy is from the cell's curvature along Q about that minimum, and its Huang–Rhys factor counts the phonons in its relaxation. A barrier on the curves is the least classical energy at which the two states meet, with the carrier at its band's edge. Tunnelling or a crossing off the line can make a real activation energy far lower, and a repulsive centre's field adds to it. Marcus's is (released − λ)²/4λ, for the mean relaxation energy λ, where the two are within twofold. A capture is inverted if it releases more than the final charge's relaxation energy. Light's energies are vertical ones, between the level and that band's edge. They're given where they lie in the gap and both charges keep the carrier on the defect, and don't show that it glows. A width is at half height, for a Gaussian. It takes one vibration along the line for all those in the cell, and so is narrower than they would give wherever soft and stiff ones both take part. A cross-section is for direct capture by many phonons alone, into one final structure, and is the coefficient over √(3kT/m), with the density-of-states mass. It leaves out capture through excited or hydrogen-like states, other vibrations, Auger capture and light, so a real one can be far larger. The carrier is taken to be in its band, though many oxides trap holes by themselves. A host's atom between the sites, with an empty site beside it, has sometimes just swung aside by about 1 Å, with its bonds whole. A small v is a vacancy.", "notes_with_values_in_HSE06_unless_they_name_another_method": ["In this host HSE06 traps a hole with no defect, about 0.11 eV from its band's edge. So a defect binds one only by as much as its level is deeper than that.", "Some of these results are doubtful; see the notes after them."], "band_gap_eV": {"HSE06": 5.72, "DD-r²SCAN": 6.58, "HISS": 6.58, "r²SCAN": 4.59}, "level_above_valence_band_eV": {"HSE06": 0.33, "DD-r²SCAN": 0.81, "HISS": 0.81, "r²SCAN": -0.23}, "distance_between_the_minima_u½Å": {"HSE06": 2.99, "DD-r²SCAN": 3.14, "HISS": 3.26, "r²SCAN": 2.31}, "longest_move_of_an_atom_Å": {"HSE06": 0.14, "DD-r²SCAN": 0.13, "HISS": 0.13, "r²SCAN": 0.13}, "part_of_each_relaxation_energy_from_ions_beyond_the_cell_eV": 0.28, "states": [{"charge": 2, "net_spin_μB": 2, "structure_in_HSE06": "One Ni lies 0.37 Å from a 7-fold site of Hf, with 6 O at 1.83 to 2.00 Å.", "relaxation_is_a_rough_one_from_an_extended_curve_in": "HSE06, DD-r²SCAN and r²SCAN", "relaxation_energy_eV": {"HSE06": 0.98, "DD-r²SCAN": 1.14, "HISS": 1.26, "r²SCAN": 0.51}, "phonon_energy_meV": {"HSE06": 27, "DD-r²SCAN": 27, "HISS": 28, "r²SCAN": 22}, "Huang_Rhys_factor": {"HSE06": 29.0, "DD-r²SCAN": 35.0, "HISS": 39.0, "r²SCAN": 14.0}}, {"charge": 1, "net_spin_μB": 1, "structure_in_HSE06": "One Ni lies 0.38 Å from a 7-fold site of Hf, with 6 O at 1.83 to 2.05 Å.", "relaxation_energy_eV": {"HSE06": 0.99, "DD-r²SCAN": 1.12, "HISS": 1.36, "r²SCAN": 0.62}, "phonon_energy_meV": {"HSE06": 30, "DD-r²SCAN": 30, "HISS": 30, "r²SCAN": 28}, "Huang_Rhys_factor": {"HSE06": 27.0, "DD-r²SCAN": 31.0, "HISS": 39.0, "r²SCAN": 15.0}}], "electron_capture": {"reaction": "Ni_Hf(+2) + e⁻ → Ni_Hf(+1)", "centre": "attractive", "energy_released_eV": {"HSE06": 5.39, "DD-r²SCAN": 5.77, "HISS": 5.77, "r²SCAN": 4.81}, "barrier_rests_on_an_extended_curve_in": "HSE06, DD-r²SCAN, HISS and r²SCAN", "barrier_on_the_curves_eV": {"HSE06": "over 2.5", "DD-r²SCAN": "over 2.5", "HISS": "over 2.5", "r²SCAN": "over 2.5"}, "Marcus's_barrier_eV": {"HSE06": "over 2.5", "DD-r²SCAN": "over 2.5", "HISS": "over 2.5", "r²SCAN": "over 2.5"}, "emitted_light_eV": {"HSE06": 4.4, "DD-r²SCAN": 4.65, "HISS": 4.41, "r²SCAN": 4.2}, "its_width_at_0_K_eV": {"HISS": 0.54, "r²SCAN": 0.4}, "no_cross_section": "No usable electron–phonon coupling was obtained."}, "hole_capture": {"reaction": "Ni_Hf(+1) + h⁺ → Ni_Hf(+2)", "centre": "repulsive", "energy_released_eV": {"HSE06": 0.33, "DD-r²SCAN": 0.81, "HISS": 0.81, "r²SCAN": -0.23}, "barrier_rests_on_an_extended_curve_in": "DD-r²SCAN and r²SCAN", "barrier_on_the_curves_eV": {"DD-r²SCAN": 0.03, "HISS": 0.05}, "Marcus's_barrier_eV": {"HSE06": 0.11, "DD-r²SCAN": 0.02, "HISS": 0.05, "r²SCAN": 0.28}, "absorbed_light_that_frees_the_carrier_eV": {"HSE06": 1.32, "DD-r²SCAN": 1.93, "HISS": 2.16, "r²SCAN": 0.39}, "no_cross_section": "No usable electron–phonon coupling was obtained."}, "agreement_between_methods": {"the_level_lies": {"in the gap's lower half": "HSE06, DD-r²SCAN and HISS", "outside the gap": "r²SCAN"}, "the_lower_barrier_on_the_curves_is": {"the hole's": "HSE06, DD-r²SCAN, HISS and r²SCAN"}, "the_electron's_capture_is": {"inverted": "HSE06, DD-r²SCAN, HISS and r²SCAN"}, "the_hole's_capture_is": {"not inverted": "HSE06, DD-r²SCAN, HISS and r²SCAN"}, "range_of_λ_among_the_hybrids_as_percent_of_its_mean": 28}, "atoms_in_HSE06": {"orbital_that_takes_the_carrier": "By Löwdin's projections at x = 0.5 and one k-point, which can make like atoms differ, it has 57% on O7 (mostly p), 10% on O8 (mostly p), 7% on O6 (mostly p) and 7% on O4 (mostly p), and 3% on the half of the atoms that is furthest from the defect.", "bonds_and_near_distances_that_change_most_Å_from_+2_to_+1": ["Hf2–O7 2.189 → 2.037", "O6–Hf4 2.588 → 2.445", "Hf1–O7 2.197 → 2.103", "Hf3–O7 2.132 → 2.056", "Hf5–O4 2.479 → 2.403", "Hf1–O9 2.022 → 2.094"], "columns": "atom | place at x = 0, in Å from the defect's middle | move to x = 1, in Å | moments at x = 0 and 1, in μB | Bader charges likewise", "nearest_atoms": ["Ni1 | 0.00 0.00 0.00 | 0.02 0.01 0.00 | -0.02 -0.03 | 1.62 1.62", "O1 | 0.68 -0.77 1.52 | 0.01 0.01 0.01 | 0.02 0.02 | -1.13 -1.12", "O2 | 1.61 0.89 -0.01 | 0.01 0.01 0.01 | 0.03 0.04 | -1.15 -1.15", "O3 | -0.97 1.31 0.88 | 0.00 0.00 0.01 | -0.01 -0.01 | -1.20 -1.21", "O4 | 0.92 -1.39 -0.97 | 0.08 0.01 0.04 | 0.88 0.86 | -0.69 -0.69", "O5 | -1.47 -1.18 0.50 | 0.01 0.02 0.04 | 0.04 0.01 | -1.24 -1.25", "O6 | -0.72 0.98 -1.59 | 0.04 0.11 0.00 | 0.09 0.01 | -1.22 -1.26", "O7 | -1.37 -1.39 -2.17 | 0.08 -0.04 -0.01 | 0.72 0.01 | -0.87 -1.34", "Hf1 | -2.28 -2.78 -0.73 | 0.06 0.06 -0.08 | 0.00 0.00 | 2.77 2.78", "Hf2 | 0.39 -2.39 -3.02 | -0.06 0.05 0.01 | 0.01 0.00 | 2.77 2.76", "Hf3 | -1.84 0.28 -3.40 | 0.04 -0.09 0.07 | 0.00 0.00 | 2.77 2.77", "Hf4 | 0.45 2.85 -2.94 | -0.03 -0.03 0.02 | 0.00 0.00 | 2.76 2.76", "Hf5 | 2.95 -2.79 -0.73 | -0.02 0.00 0.00 | 0.00 0.01 | 2.76 2.76", "O8 | -2.95 -3.39 -2.65 | -0.09 -0.10 0.02 | 0.09 0.00 | -1.31 -1.35", "O9 | -3.44 -4.28 -0.03 | 0.01 0.03 0.00 | 0.00 0.00 | -1.36 -1.36"]}, "curves_in_HSE06": {"columns": "x | Q in u½Å | the cell's energy in eV above its own minimum, of Ni_Hf(+2) | of Ni_Hf(+1). Brackets mark a point that the curve leaves out, as one charge's electrons are changing their state there or before it, and a dash one that wasn't obtained.", "points": ["-1.84 | -5.48 | 2.596 | (4.249)", "-1.34 | -4.01 | 1.398 | (2.816)", "-0.88 | -2.63 | 0.601 | (1.798)", "-0.43 | -1.29 | 0.144 | (1.117)", "0.00 | 0.00 | 0.000 | (0.708)", "0.25 | 0.75 | 0.047 | 0.484", "0.50 | 1.49 | 0.185 | 0.226", "0.75 | 2.24 | 0.400 | 0.058", "1.00 | 2.99 | (0.529) | 0.000", "1.39 | 4.15 | (0.670) | 0.150", "1.78 | 5.31 | (1.111) | 0.612", "2.16 | 6.46 | (1.885) | 1.413", "2.56 | 7.63 | (3.058) | 2.616"]}, "host_crystal": {"primitive_cell_Å": ["5.1136 0.0000 -0.0068", "0.0000 5.1816 0.0000", "-0.8647 0.0000 5.2237"], "supercell_matrix": [[-1, 2, -1], [1, 2, 1], [2, -1, -1]], "nearest_image_Å": 12.4, "means_over_directions_in_r²SCAN": {"optical_permittivity": 4.55, "static_permittivity": 17.6, "mean_longitudinal_optical_phonon_meV": 83}, "masses_of_one_band_and_valley_in_HSE06": {"electron": {"density_of_states": 1.6, "harmonic_mean": 1.3}, "hole": {"density_of_states": 3.1, "harmonic_mean": 2.7}}}, "notes_on_the_results": {"notes_with_values_in_HSE06_unless_they_name_another_method": ["The search for starts, in HSE06 or r²SCAN, met a state well under its own lowest Ni_Hf(+2), at this charge or another, in which the host had rearranged further or another defect had formed. That state wasn't taken as a start.", "The search for starts, in HSE06 or r²SCAN, met a state well under its own lowest Ni_Hf(+1), at this charge or another, in which the host had rearranged further or another defect had formed. That state wasn't taken as a start.", "When the lowest Ni_Hf(+2) was given an electron, it relaxed to a state 0.09 eV above the lowest Ni_Hf(+1).", "In HSE06 and DD-r²SCAN the carrier changes its orbital on the defect between the minima. The curves keep to one orbital, so barriers beyond that change are less sure.", "In HSE06 a second electron changes its orbital between the two states, so a real capture probably passes through an excited state.", "In r²SCAN the level lies outside the gap, so one of the two charges would give up its carrier to a band.", "With no defect, this host traps two holes in HSE06 as an O–O bond, and this level is little deeper than that, if at all. "]}, "run_times": ["HSE06 relaxation and search for lower electronic states in our DFT code, 4 runs (144 atoms): 66 to 100 s each on one H200.", "HSE06 in our DFT code: both charges' relaxations, the points of both curves, and the searches for lower electronic states (144 atoms): 559 s on one H200.", "HSE06 relaxation of the perfect supercell, and band edges in the primitive cell, in our DFT code (144 atoms): 19 s on one H200.", "DD-r²SCAN in our DFT code: both charges' relaxations, the points of both curves, and the searches for lower electronic states (144 atoms): 814 s on one H200.", "DD-r²SCAN relaxation of the perfect supercell, and band edges in the primitive cell, in our DFT code (144 atoms): 17 s on one H200.", "HISS in our DFT code: both charges' relaxations, the points of both curves, and the searches for lower electronic states (144 atoms): 574 s on one H200.", "HISS relaxation of the perfect supercell, and band edges in the primitive cell, in our DFT code (144 atoms): 49 s on one H200.", "r²SCAN in our DFT code: both charges' relaxations, the points of both curves, and the searches for lower electronic states (144 atoms): 1,658 s on 32 vCPUs (Intel Xeon).", "r²SCAN relaxation of the perfect supercell, and band edges in the primitive cell, in our DFT code (144 atoms): 20 s on 32 vCPUs (AMD EPYC)."]}